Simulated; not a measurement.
{"formula": "ZrNb2Ir", "space_group": "F-43m", "property": "Mössbauer parameters", "of": {"nucleus": "193Ir"}, "method": {"name": "r²SCAN", "program": "dft", "known_error": "In our tests its isomer shifts missed 7 measured ones by 0.12 mm/s on average, of a range of 2.5, but none was in an alloy."}, "notes": ["The parameters are for atoms at rest. They are calculated with harder PAW data than usual. Velocities are for the γ ray of 73 keV.", "The isomer shift is against Ir metal, from the density at the nucleus by a straight line that is fitted to the measured shifts of 7 sites. So few sites make the known error itself unsure, and five of them are complex ions, which we calculated in salts of our own choice.", "The values leave out spin–orbit coupling."], "structure": {"cell": {"a": 6.542}, "sites": [["Zr", "4a", 0, 0, 0], ["Nb", "4b", 0.5, 0.5, 0.5], ["Nb", "4c", 0.25, 0.25, 0.25], ["Ir", "4d", 0.75, 0.75, 0.75]], "relaxed_in": "r²SCAN", "starting_structure": "a calculated one from the Open Quantum Materials Database"}, "values": {"sites": {"Ir": {"isomer_shift_mm_per_s": 1.4, "quadrupole_splitting_mm_per_s": 0}}}, "ground_state": {"method": "r²SCAN", "program": "dft", "energy_above_hull_meV_per_atom": 108, "magnetic_order": "none"}, "notes_on_the_results": {"notes": ["By Löwdin's projections, Ir's d orbitals hold 7.84 electrons. These counts move charge from anions to cations, so they compare only between sites with like neighbours, and to about 0.03 electron."]}, "run_times": {"this_property": ["r²SCAN single point with electric field gradients, 2 runs (4 atoms, 800 eV cutoff): 58 s (18×18×18 k-mesh) and 62 s (24×24×24 k-mesh) on 4 vCPUs.", "r²SCAN single point (4 atoms, 15×15×15 k-mesh): 21 s on 4 vCPUs (Intel Xeon).", "Together these used 9.4 vCPU-minutes."]}}